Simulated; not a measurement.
{"formula": "AgAu5Zn2", "space_group": "Pbam", "property": "orbital make-up of the electronic states", "method": {"name": "r²SCAN, with Löwdin's projections of the states", "program": "our DFT code", "known_error": "In our tests on 61 crystals, our DFT code and VASP agreed within 0.05 eV on a centre and 1 point on a share nine times in ten, but another choice of orbitals often changes a share by 10 to 60% of itself, and typically moves a centre by 0.1 eV, or by 0.3 for an early metal's d and 0.7 for a metal's p."}, "notes": ["Our DFT code projects the states on free atoms' orbitals, made orthogonal by Löwdin's method, and our own script averages over energy, so counts and shares are approximate.", "A shell's centre is the mean energy of the middle 80% of its filled states, over all its element's atoms, and its marks are the means around their 10% and 90% points. Its count includes its share of the bonds, so a formally empty shell has one too.", "In our tests against measurement (in arXiv:1505.05245 and arXiv:2007.11150), r²SCAN put the d states of Zn and Cd 1.6 to 3.2 eV too high.", "Energies are from the Fermi level, and states are counted down to −12 eV, or −17 for Zn 3d. A shell may have gaps between its marks, so its centre is a mean and needn't be a level. Weight in a distant band can pull a mark far out, and the centre too.", "Densities of states are of both spins, and are converged to about 5%, except beside narrow peaks and in dips. Those at the Fermi level are averaged over about 0.1 eV, so beside a steep edge they take in its tail.", "These states are calculated without spin–orbit coupling, which would split Au 5d."], "caution": "Some of these results are doubtful; see the notes after them.", "structure": {"cell": {"a": 5.693, "b": 11.412, "c": 4.093}, "sites": [["Ag", "2a", 0, 0, 0], ["Au", "2c", 0, 0.5, 0], ["Au", "4g", 0.0045, 0.2492, 0], ["Au", "4h", 0.2427, 0.8787, 0.5], ["Zn", "4h", 0.2427, 0.6282, 0.5]], "relaxed_in": "r²SCAN", "starting_structure": "a calculated one from the Alexandria database"}, "values": {"filled_shells": {"Ag 4d": {"electrons_per_atom": 9.9, "centre_eV": -5.05, "lower_mark_eV": -6.6, "upper_mark_eV": -3.3}, "Au 5d": {"electrons_per_atom": 9.8, "centre_eV": -4.8, "lower_mark_eV": -6.7, "upper_mark_eV": -3.0}, "Zn 3d": {"electrons_per_atom": 10.0, "centre_eV": -7.85, "lower_mark_eV": -8.1, "upper_mark_eV": -6.9}}, "states_at_the_fermi_level_per_eV_per_atom": 0.28, "mean_states_per_eV_per_atom_in_ranges_from_the_fermi_level": {"−1.5 to 0 eV": 0.23, "−0.3 to 0 eV": 0.29, "0 to 0.3 eV": 0.29, "0 to 1.5 eV": 0.27}, "shares_at_the_fermi_level_percent": {"Au 5d": 20, "Ag 4d": 2, "the rest": 77}, "states_at_the_fermi_level_per_eV_per_atom_of_its_element": {"Ag 4d": 0.056, "Au 5d": 0.089, "Zn 3d": 0.003}}, "ground_state": {"method": "r²SCAN", "program": "our DFT code", "energy_above_hull_meV_per_atom": 29, "magnetic_order": "none"}, "notes_on_the_results": {"notes": ["Within 1.5 eV of the Fermi level the density of states, per eV and atom and averaged over about 0.1 eV, is highest (0.32) at −0.30 eV. Within 1.5 eV of the Fermi level it is lowest (0.14) at −1.20 eV.", "The rest of the states lies in shells that aren't named, such as most elements' outer s, or in no orbital, as between the atoms. At the Fermi level it is so large that the named shells are a poor description. Most metals' empty p shells aren't projected on, so their neighbours' counts and shares take in part of that weight."]}, "run_times": {"this_property": ["Our DFT code, r²SCAN single point with density of states (16 atoms, 162 k-points, 1,152-point k-mesh for the density of states): 51 s on 16 vCPUs (AMD EPYC)."]}}